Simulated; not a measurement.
{"formula": "Pd3Pt2Al", "space_group": "Cmmm", "property": "electric field gradients and quadrupole couplings", "method": {"name": "r²SCAN", "program": "our DFT code", "known_error": "These runs use's own PAW data, which differ from the ground state's."}, "notes": ["The gradients are for atoms at rest. Vzz is the tensor's principal value of largest size. A coupling is the size of eQVzz/h, for the isotope's tabulated quadrupole moment Q (Stone, IAEA, INDC(NDS)-0833, 2021). A site's number counts its element's sites in the structure's order.", "Spin–orbit coupling is left out, which can move the gradients at and beside Pt. In our tests it moved some heavy elements' by next to nothing, and Bi's in Bi₂Se₃ by over half.", "We haven't compared a gradient at Pt with measurement, so the known error doesn't cover it."], "caution": "Some of these results are doubtful; see the notes after them.", "structure": {"cell": {"a": 3.923, "b": 11.481, "c": 3.916}, "sites": [["Pd", "2a", 0, 0, 0], ["Pd", "4j", 0, 0.1623, 0.5], ["Pt", "4i", 0, 0.337, 0], ["Al", "2c", 0.5, 0, 0.5]], "relaxed_in": "r²SCAN", "starting_structure": "a guess, made by putting other elements into another crystal's structure, and relaxing or resizing it with learned potentials"}, "values": {"sites": {"Pd1": {"Vzz_1e21_V_per_m2": -4.58, "asymmetry": 0.91, "isotope": "105Pd", "quadrupole_coupling_size_MHz": 73.1, "highest_NQR_line_MHz": 19.6}, "Pd2": {"Vzz_1e21_V_per_m2": -2.19, "asymmetry": 0.53, "isotope": "105Pd", "quadrupole_coupling_size_MHz": 34.9, "highest_NQR_line_MHz": 9.97}, "Pt": {"Vzz_1e21_V_per_m2": 4.81, "asymmetry": 0.86, "Vzz_axis": "along b"}, "Al": {"Vzz_1e21_V_per_m2": -0.53, "asymmetry": 0.87, "isotope": "27Al", "quadrupole_coupling_size_MHz": 1.88, "highest_NQR_line_MHz": 0.508}}}, "ground_state": {"method": "r²SCAN", "program": "our DFT code", "energy_above_hull_meV_per_atom": 9, "magnetic_order": "none"}, "notes_on_the_results": {"notes": ["By Löwdin's projections in our DFT code, Pt's d orbitals hold 9.04 electrons, and dxy + dx²−y² − (dxz + dyz)/2 − dz² is +0.02, with z along the axis of Vzz. These counts move charge from anions to cations, so they compare only between sites with like neighbours, and to about 0.03 electron. A positive imbalance makes Vzz more positive, but uneven p orbitals, which aren't counted, often outweigh it.", "The gradient at Pd1, Pd2 and Pt is what is left of large parts that cancel. In our repeats of gradients over 0.3 × 10²¹ V/m² that passed our other checks, our DFT code's and VASP's sizes differed by over a quarter at 3 of 36 sites of Pd.", "At Pd1, Pd2 and Al, a coarser mesh of k-points may change the gradient by up to a quarter, or by 0.04 × 10²¹ V/m² where it is small.", "Where the asymmetry is near 1, Vzz's sign and axis say little."]}, "run_times": {"this_property": ["Our DFT code, r²SCAN single point with electric field gradients (6 atoms, 4,500 k-points): 61 s on 4 vCPUs (Intel Xeon).", "Our DFT code, r²SCAN single point with electric field gradients on a coarser k-mesh as a check (6 atoms, 2,112 k-points): 53 s on 4 vCPUs (Intel Xeon).", "Our DFT code, r²SCAN single point (6 atoms, 972 k-points): 23 s on 4 vCPUs (AMD EPYC).", "Together these used 9.1 vCPU-minutes."]}}